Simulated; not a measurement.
{"formula": "C14H8Cu2N6O", "space_group": "C2/c", "property": "point defect", "of": {"defect": "F on O's site"}, "method": {"name": "r²SCAN+rVV10 supercell at one k-point, searched from several starting structures in PBEsol, corrected for its size, and set against HSE06's band edges", "program": "VASP 6.6.1, with our DFT code for the band edges and the permittivity, and pydefect 0.10.1 for the correction"}, "notes": ["Charges from +1 to −1 were calculated, in a supercell of 124 atoms whose images lie 9.6 Å apart. There, at one mean-value k-point, away from Γ, VASP relaxed ten defect structures with PBEsol, and then, with r²SCAN+rVV10, the best at each charge that the defect held. A relaxation stops, often at its first step in the second functional, once it is predicted to gain under 4 meV more in the first or 8 meV in the second, and that gain is counted. One that runs out of steps may have up to 50 meV left. The size correction (after Kumagai and Oba) uses a static permittivity of 3.7 to 4.9 by axis.", "Only the nearest neighbours are listed, so longer bonds may be left out.", "The remaining notes are on the crystal's structure and ground state.", "r²SCAN+rVV10 puts Cu's and Ag's filled d levels too high, so such a compound's gap is typically 0.6 to 1.1 eV too narrow, and can close."], "caution": "Some of these results are doubtful; see the notes after them.", "values": {"host_band_gap_eV": 1.84, "stable_charges": null, "transition_levels": [{"charges": "0/-1", "above_valence_band_eV": null, "below_conduction_band_eV": null}], "formation_energy_with_fermi_level_at_valence_band_top_eV": {"0": null, "-1": 4.45}, "formation_energy_with_fermi_level_in_mid_gap_eV": null, "growth_for_these_energies": {"chemical_potentials_from_elements_at_0_K_eV": {"F": -3.44, "O": -2.29}, "in_equilibrium_with": ["the phases into which the crystal would decompose, in its place", "elemental C", "solid C₃H₆N₆", "solid NH₄CH₂O₂N from the Materials Project", "solid NH₄F from the Materials Project"]}, "unpaired_electrons": {"0": 1, "-1": 0}}, "structure": {"cell": {"a": 9.617, "b": 15.542, "c": 9.269, "beta": 108.59}, "sites": [["Cu", "8f", 0.2116, 0.0508, 0.1653], ["C", "8f", 0.0065, 0.2029, 0.4224], ["C", "8f", 0.0482, 0.289, 0.4387], ["C", "8f", 0.0583, 0.3527, 0.1047], ["C", "8f", 0.1155, 0.2908, 0.7831], ["C", "8f", 0.2055, 0.004, 0.4858], ["C", "8f", 0.2043, 0.3282, 0.1619], ["C", "8f", 0.2361, 0.2408, 0.1701], ["O", "4e", 0, 0.7636, 0.25], ["N", "8f", 0.0754, 0.3713, 0.7713], ["N", "8f", 0.1337, 0.1781, 0.1306], ["N", "8f", 0.2067, 0.026, 0.3654], ["H", "8f", 0.0287, 0.4203, 0.0939], ["H", "8f", 0.0862, 0.1511, 0.4526], ["H", "8f", 0.163, 0.3066, 0.4843], ["H", "8f", 0.209, 0.1244, 0.8036]], "relaxed_in": "r²SCAN+rVV10", "starting_structure": "a measured one from the Crystallography Open Database"}, "ground_state": {"method": "r²SCAN+rVV10", "program": "our DFT code", "energy_above_hull_meV_per_atom": 292, "magnetic_order": "none"}, "notes_on_the_results": {"notes": ["Aligned by the mean electrostatic potential, HSE06's valence-band top lies 0.73 eV below r²SCAN+rVV10's, and its conduction-band bottom 0.31 eV above r²SCAN+rVV10's, whose gap is 0.81 eV with the supercell's settings. Unless it is said below, a deep level stays put while those edges move, so its depth changes by that edge's shift.", "It isn't clear whether one of its orbitals shifts with a band edge from r²SCAN to HSE06, which leaves its donor level (between 1.23 and 1.84 eV below the conduction-band bottom) unsettled.", "At a charge of 0, with one unpaired electron and 48% of the atoms' spin on three C and one N, it has 1 C at 1.36 Å, where O had 2 C at 1.35 Å (of which 1 C is now 3.11 Å away), and lies 0.7 Å off the site, and one C atom has moved 1.0 Å away from the defect's site. At a charge of −1, it has 1 C at 1.36 Å, where O had 2 C at 1.35 Å (of which 1 C is now 2.72 Å away), and lies 0.9 Å off the site, and 2 C atoms have moved 0.7 to 0.9 Å off their sites.", "By these energies the crystal can't form from H₂, N₂ and O₂ at 1000 K and 1 bar (−0.71 eV for H, −1.03 eV for N and −1.10 eV for O), so, of the growths that its competing phases allow, the one that needs the least of those gases is taken, whether or not it is the best. These energies put the crystal 292 meV per atom above its competing phases of other formulas, so it is taken as level with them, which narrows the chemical potentials' range or fixes them.", "The following capture's numbers are only for information, and aren't settled, since the energy of one of its two charges isn't. At a charge of −1 the defect can capture a hole from the valence-band top, which frees 0.96 eV. Its luminescence isn't settled, since with the atoms held the charge of 0 came out below its relaxed state, so these numbers are only for information. The relaxation is −0.18 eV within the cell, and −0.13 eV with the correction for its size, which would put the emission's peak at 1.09 eV.", "At a charge of +1 at least one starting structure didn't settle, or rearranged the whole cell, and is left out.", "At a charge of 0 the search missed a lower structure, that of the next charge, so its energy and levels aren't settled. That charge may be the lowest in mid-gap, so the energy there isn't settled. The charge +1 would be stable if its energy weren't taken to move with the valence-band top from r²SCAN to HSE06. In our runs HSE06 gave about two thirds of such defects a positive charge, so any level near that band may be wrong, and +1 may be stable.", "These numbers aren't settled, and are only for information. The charges that came out stable are 0 and −1. With the Fermi level at the valence-band top, the formation energy came out at 4.33 eV at a charge of +1 and 3.49 eV at 0. Counted from the valence-band top, the runs put the level (0/−1) at 0.96 eV. In mid-gap the formation energy came out at 3.49 eV.", "No growth is in equilibrium with so unstable a crystal. Its own atoms' chemical potentials are on average 0.29 eV higher than those that are used, and one element's may be many times that, which would shift the formation energies, but not the levels.", "The remaining notes are on the crystal's structure and ground state.", "Its volume ends 5% smaller than in the measured structure from which it began. The calculation leaves out thermal and zero-point expansion."], "on_the_method": {"known_error": "Twenty donors' levels were 0.15 eV from measured ones on average, but the seven deeper than 0.1 eV were 0.4 off and the worst 1.4; formation energies were 0.5 eV off for Schottky and Frenkel pairs, nearly all in halides, and a like calculation of neutral oxygen vacancies was 0.8 eV off."}}, "run_times": {"this_property": ["Our DFT code, r²SCAN single point, 2 runs (62 atoms): 11 s (18 k-points) and 20 s (4×4×4 k-mesh) on 16 vCPUs (AMD EPYC).", "Our DFT code, r²SCAN single point with band energies, 4 runs (62 atoms): from 13 s (30 k-points, bands at 4 k-points) to 33 s (32 k-points, bands at 78 k-points) on 16 vCPUs (AMD EPYC), summing to 87 s.", "Our DFT code, HSE06 single point with band energies (62 atoms, 3×3×3 k-mesh, bands at 4 k-points): 6.1 min on 32 vCPUs (Intel Xeon).", "Our DFT code, r²SCAN DFPT Γ-point phonons, permittivity and Born charges with their ground state (62 atoms, 32 k-points, further k-points of its own for the field's response): 7.9 min on 16 vCPUs (Intel Xeon).", "pydefect, finite-size charge corrections, 9 runs: 2 to 4 s each on 4 vCPUs (AMD EPYC), summing to 26 s.", "Its runs, timed or not, include those on the perfect crystal, and any on an element, but not those behind its hull of competing phases."]}}